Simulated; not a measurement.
{"formula": "Ti6MnTe2", "space_group": "P-62m", "property": "magnetic ordering temperature, exchange couplings and magnons", "method": {"name": "r²SCAN linear response, with a classical Monte Carlo", "program": "The DFT code and UppASD 6.0.2"}, "notes": ["The spins are turned slightly, with all the electrons free to relax, and the energy is mapped on E = −Σ J e·e over pairs of unit vectors, so a positive J favours parallel spins.", "The Curie–Weiss temperature is much rougher than an ordering temperature, and can have the wrong sign where couplings compete.", "A coupling's neighbours are the number of such pairs that an atom of its first site has, on average.", "An element's sites are numbered as they come in the structure.", "The values leave out spin–orbit coupling.", "The remaining notes are on the crystal's structure and ground state.", "r²SCAN can give a metal moments that are too large, or that the real one lacks, and can choose the wrong order."], "values": {"curie_temperature_K": 492, "mean_field_temperature_K": 735, "curie_weiss_temperature_K": 735, "model_keeps_the_order": true, "magnon_bandwidth_meV": 213, "spin_wave_stiffness_meV_Å2": 674, "exchange_stiffness_pJ_per_m": 4.9, "mean_spins_with_what_they_induce_μB": {"Mn": 2.86}, "chief_couplings": [{"pair": "Mn–Mn", "distance_Å": 3.53, "neighbours": 2, "J_meV": 58.5}, {"pair": "Mn–Mn", "distance_Å": 7.05, "neighbours": 2, "J_meV": 11.0}, {"pair": "Mn–Mn", "distance_Å": 7.21, "neighbours": 6, "J_meV": 4.0}, {"pair": "Mn–Mn", "distance_Å": 8.03, "neighbours": 12, "J_meV": 1.8}]}, "structure": {"cell": {"a": 7.212, "c": 3.526}, "sites": [["Ti", "3f", 0.4001, 0, 0], ["Ti", "3g", 0.7618, 0, 0.5], ["Mn", "1a", 0, 0, 0], ["Te", "2d", "1/3", "2/3", 0.5]], "relaxed_in": "r²SCAN", "starting_structure": "a calculated one from the Open Quantum Materials Database"}, "ground_state": {"method": "r²SCAN", "program": "dft", "energy_above_hull_meV_per_atom": 40, "magnetic_order": "ferromagnetic"}, "notes_on_the_results": {"notes": ["In this calculation it is a metal. The moments on Ti1 (0.28 μB) and Ti2 (0.11 μB) count as induced, and not as spins. Induced moments are by Hirshfeld's partitioning.", "All of one atom's couplings add up to: Mn +190 meV. The model fades them out between 12 and 24 Å, and each sum is of the faded ones, though the chief couplings are given whole.", "In the model this order is stable against every small turn, so no spiral, canting or other order lies lower.", "The magnons are from linear spin-wave theory without anisotropy. Their stiffness is the geometric mean of three principal values that run from 520 to 1100 meV Å². The higher magnons would be broadened by the electrons' spin flips.", "The response is on a k-mesh of 686 points, with a smearing of 0.1 eV.", "A metal's distant couplings converge slowly. In our test on 142 metals of up to 16 atoms, by the force theorem, a k-mesh 1.5 times as fine, with the couplings faded out by 36 Å, changed the mean-field temperature by a median 1%. It changed those stiffnesses and magnon speeds that we would give as values by a median 3%, and one in ten by over 14%, and it reversed the order's stability against small turns in 9 of the metals."]}, "run_times": {"this_property": ["r²SCAN single point (9 atoms, 128 k-points, spin-polarised, light settings): 22 s on 4 vCPUs (AMD EPYC).", "r²SCAN single point with exchange couplings (9 atoms, 686 k-points, spin-polarised): 19 min on 8 vCPUs (Intel Xeon).", "UppASD, classical Heisenberg Monte Carlo temperature scan with the model's ground state and spin waves (1 spin and 180 couplings per cell, supercells of some thousands of spins): 2.8 min on 2 vCPUs (Intel Xeon).", "Together these used 2.7 vCPU-hours."]}}